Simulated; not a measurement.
{"formula": "MgB2C2", "space_group": "Pnnm", "property": "infrared spectrum", "method": {"name": "r²SCAN, from the harmonic vibrations at Γ and the Born charges", "program": "dft", "known_error": "In our tests of r²SCAN on 200 measured infrared and Raman lines of 41 crystals, half of the frequencies were within 1.6% and nine in ten within 7%, soft ones worst, but no intensity was compared with a measurement."}, "notes": ["By symmetry, the optical modes are 4Ag + 4B1g + 2B2g + 2B3g, seen in Raman spectra alone; 2B1u + 5B2u + 5B3u, seen in infrared spectra alone; and 3Au, seen in neither.", "Only a few kinds of bond are examined in naming a mode's motion, so it may also stretch others.", "The lines are at their harmonic, transverse frequencies. Stability away from Γ wasn't calculated. Intensities are areas, averaged over directions and for a mole of the formula as it's written. A relative one has the largest as 100, and is null where symmetry forbids the line. Brackets give the direction of the field that is absorbed. Only the main shares of the kinetic energy are given.", "The remaining notes are on the crystal's structure and ground state.", "The gap in r²SCAN is typically 20 to 30% too narrow, by our tests."], "caution": "Some of these results are doubtful; see the notes after them.", "structure": {"cell": {"a": 4.616, "b": 7.204, "c": 2.766}, "sites": [["Mg", "2a", 0, 0, 0], ["B", "4g", 0.3819, 0.23, 0], ["C", "4g", 0.2869, 0.7205, 0]], "relaxed_in": "r²SCAN", "starting_structure": "a calculated one from the Materials Project"}, "values": {"infrared_active_lines": 12, "strongest_line_cm-1": 1160, "its_intensity_km_per_mol": 2271, "total_intensity_km_per_mol": 5640, "highest_polar_longitudinal_frequency_cm-1": 1275, "lines": [{"frequency_cm-1": 152, "symmetry": "Ag", "relative_intensity": null, "raman_active": true, "kinetic_energy": "C 51%, B 49%"}, {"frequency_cm-1": 188, "symmetry": "B2g", "relative_intensity": null, "raman_active": true, "kinetic_energy": "C 52%, B 48%"}, {"frequency_cm-1": 220, "symmetry": "B3u (∥ a)", "relative_intensity": 5, "raman_active": false, "kinetic_energy": "Mg 64%, B 22%"}, {"frequency_cm-1": 221, "symmetry": "B2u (∥ b)", "relative_intensity": 0, "raman_active": false, "kinetic_energy": "Mg 98%"}, {"frequency_cm-1": 250, "symmetry": "Au", "relative_intensity": null, "raman_active": false, "kinetic_energy": "Mg 100%"}, {"frequency_cm-1": 311, "symmetry": "B1u (∥ c)", "relative_intensity": 7, "raman_active": false, "kinetic_energy": "Mg 65%, B 17%, C 17%"}, {"frequency_cm-1": 322, "symmetry": "B1g", "relative_intensity": null, "raman_active": true, "kinetic_energy": "C 53%, B 47%"}, {"frequency_cm-1": 369, "symmetry": "B3u (∥ a)", "relative_intensity": 3, "raman_active": false, "kinetic_energy": "C 56%, Mg 40%"}, {"frequency_cm-1": 404, "symmetry": "B2u (∥ b)", "relative_intensity": 22, "raman_active": false, "kinetic_energy": "Mg 65%, C 24%"}, {"frequency_cm-1": 408, "symmetry": "Ag", "relative_intensity": null, "raman_active": true, "kinetic_energy": "C 89%"}, {"frequency_cm-1": 467, "symmetry": "B3u (∥ a)", "relative_intensity": 3, "raman_active": false, "kinetic_energy": "Mg 57%, C 33%"}, {"frequency_cm-1": 529, "symmetry": "B3g", "relative_intensity": null, "raman_active": true, "kinetic_energy": "B 55%, C 45%"}, {"frequency_cm-1": 530, "symmetry": "Au", "relative_intensity": null, "raman_active": false, "kinetic_energy": "B 55%, C 45%"}, {"frequency_cm-1": 700, "symmetry": "Ag", "relative_intensity": null, "raman_active": true, "kinetic_energy": "B 84%, C 16%"}, {"frequency_cm-1": 718, "symmetry": "B3u (∥ a)", "relative_intensity": 5, "raman_active": false, "kinetic_energy": "B 77%, C 18%"}, {"frequency_cm-1": 782, "symmetry": "B2u (∥ b)", "relative_intensity": 8, "raman_active": false, "kinetic_energy": "B 61%, C 39%"}, {"frequency_cm-1": 804, "symmetry": "B1g", "relative_intensity": null, "raman_active": true, "kinetic_energy": "B 57%, C 43%"}, {"frequency_cm-1": 1025, "symmetry": "B1g", "relative_intensity": null, "raman_active": true, "kinetic_energy": "C 99%", "motion": "stretches B–C"}, {"frequency_cm-1": 1027, "symmetry": "B2u (∥ b)", "relative_intensity": 0, "raman_active": false, "kinetic_energy": "C 98%", "motion": "stretches B–C"}, {"frequency_cm-1": 1034, "symmetry": "B3g", "relative_intensity": null, "raman_active": true, "kinetic_energy": "C 55%, B 45%", "motion": "stretches B–C"}, {"frequency_cm-1": 1034, "symmetry": "Au", "relative_intensity": null, "raman_active": false, "kinetic_energy": "C 55%, B 45%", "motion": "stretches B–C"}, {"frequency_cm-1": 1062, "symmetry": "B1g", "relative_intensity": null, "raman_active": true, "kinetic_energy": "B 95%", "motion": "stretches B–C"}, {"frequency_cm-1": 1078, "symmetry": "B2u (∥ b)", "relative_intensity": 2, "raman_active": false, "kinetic_energy": "B 95%", "motion": "stretches B–C"}, {"frequency_cm-1": 1141, "symmetry": "B1u (∥ c)", "relative_intensity": 94, "raman_active": false, "kinetic_energy": "B 52%, C 48%", "motion": "stretches B–C"}, {"frequency_cm-1": 1142, "symmetry": "B2g", "relative_intensity": null, "raman_active": true, "kinetic_energy": "B 52%, C 48%", "motion": "stretches B–C"}, {"frequency_cm-1": 1160, "symmetry": "B3u (∥ a)", "relative_intensity": 100, "raman_active": false, "kinetic_energy": "B 56%, C 44%", "motion": "stretches B–C"}, {"frequency_cm-1": 1164, "symmetry": "Ag", "relative_intensity": null, "raman_active": true, "kinetic_energy": "B 56%, C 44%", "motion": "stretches B–C"}]}, "ground_state": {"method": "r²SCAN", "program": "dft", "energy_above_hull_meV_per_atom": 0, "magnetic_order": "none"}, "notes_on_the_results": {"notes": ["The second strongest line, at 1141 cm⁻¹, is 94% as strong as the strongest, so a small error could make them change places.", "The Born charges, as means over directions and each element's atoms, are 2.00 for Mg, 1.54 for B and −2.54 for C. A line's dipole needn't follow from the mean Born charges, since their principal values run from 1.59 to 2.67 for Mg, from 0.27 to 2.27 for B and from −3.14 to −1.52 for C."]}, "run_times": {"this_property": ["r²SCAN DFPT Γ-point phonons, permittivity and Born charges with their ground state (10 atoms, 168 k-points, further k-points of its own for the field's response): 17 s on 16 vCPUs (AMD EPYC)."]}}